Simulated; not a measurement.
{"title": "A matched pair for the selective deposition of HfO₂: Hf(OiPr)₄, with SiMe₃(NMe₂) as the inhibitor, on W(110) and on SiO₂", "precursor": "Hf(OiPr)₄ [tetraisopropoxohafnium]", "inhibitor": "SiMe₃(NMe₂) [(dimethylamino)trimethylsilane]", "co-reactant": "H₂O [water]", "series": ["Selective deposition: each precursor, after SiMe₃(NMe₂) [(dimethylamino)trimethylsilane], on two surfaces. The first is bare W(110), and the second is amorphous SiO₂ with 4.1 OH per nm²", "Selective deposition: Hf(OiPr)₄ [tetraisopropoxohafnium], after each inhibitor, on two surfaces. The first is bare W(110), and the second is amorphous SiO₂ with 4.1 OH per nm²"], "method": "Plane-wave PAW DFT, on periodic slabs. Learned potentials quenched any glass and proposed the poses and paths, and r²SCAN+rVV10 refined the lowest, so it gives the structures, bond lengths and charges. The other functionals' energies are single points on those structures, with hybrids only where the slab has a gap. A lower pose or path may exist, and only a few sorts of first reaction were searched. On a layer those were up to three sorts at what is left of the surface, and one attack on the inhibitor.", "known_errors": "Such calculations failed our test of whether they predict a measured selectivity. A kinetic rule, which we fixed beforehand, turned their energies into a call of growth on one surface, on the other, or with no selectivity. It was right for 22 of 50 published cases (44%), where always saying “no selectivity” is right for 25. Of the 25 selective cases it got 6 and had 3 backwards, and it called 9 of the other 25 selective. Where all the functionals agreed it was right for 19 of 38. On 24 further cases it got 11, as does that same guess. This tests the slabs, the energies and that rule together, and says nothing of any one energy's accuracy. The simpler comparisons of rates that are given here weren't tested themselves, and neither they nor the methods' agreement should be read as a forecast of whether or where a film grows. Each surface is one small, ideal patch, which is taken to stay as it is. A rate is that of the most reactive site that was found, however scarce, so a face with few such sites can seem as reactive as one with many. Steps, grain boundaries, dirt, later reactions, the precursor's decomposition in the gas and the growth of nuclei are left out, so a ratio of first steps' rates isn't a film's selectivity. This method's transition states missed our check against measurements: r²SCAN+rVV10 put 18 of 19, mostly of small molecules on silicon and metals, lower against the gas than experiments do, and was off by 0.38 eV on average (76% of their mean size, or 3.7 decades in a rate at 250 °C), and rev-vdW-DF2 by 0.30 eV (59%). A second check judged r²SCAN+rVV10's mean errors by pass marks that we fixed beforehand. Its measurements are mostly of small molecules, and its desorptions mostly of weakly bound ones, near 200 K. The 55 free-energy barriers to desorption from metals were 22% off, mostly too high, which passes, but is no better than guessing one value for all (rev-vdW-DF2 was 30% off, mostly too low, and misses). Without Au and Ag r²SCAN+rVV10's error is 32%, which would miss. The 31 on bare oxides and graphite were 18% off, which passes (rev-vdW-DF2 was 29% off, and misses). The 20 prefactors of desorption were 1.5 decades off, mostly too high, which only just passes, but is no better than guessing one value for all. The 16 free-energy barriers to a first reaction on metals were 26% off, mostly too low, which misses (rev-vdW-DF2 was 26% off, mostly too low, and misses). The 14 free-energy barriers to a layer's decomposition on metals were 51% off, mostly too high, which misses, and is no better than guessing one value for all (rev-vdW-DF2 was 50% off, and misses). The worst was four times too high, in a perfect layer that left its fragments no free site, and 3 more layers gave no value. The 10 chances that a precursor reacts at a collision were 4.2 decades off, too high in 8, which misses, and is no better than guessing one value for all (rev-vdW-DF2 was 4.0 decades off, too high in 8, and misses). About half of those references are our estimates from the dose that saturates a face, whereas the calculation is for its best site. The 12 chances that H₂ or CH₄ reacts at a collision with a metal were 1.6 decades off, too high in 12, which passes (rev-vdW-DF2 was 1.0 decades off, too high in 10, and passes). The 43 full layers' densities were 27% off, which misses. On metals the outcome was right for 42 of 43 molecules that react on heating, and 18 of 27 that leave whole, which misses. Another 5 of its slowest cases hadn't ended. No rate was checked for a precursor of Mo, Ru or Hf, on a native oxide, or for any precursor on a layer. The SiO₂ slab isn't in its lowest form. The values here count from the slab as it was prepared, unless they say otherwise.", "definitions": "Energies are electronic ones, in eV, with no zero-point term. A binding energy, a top and a reaction energy count from the surface and the molecule apart, and are negative where they lie lower. A reaction's top is its highest saddle, or what stands in for one, and its products may lie higher still. Its barrier is that top above the whole molecule's bound state, as it's given. No barrier was searched between that state and the gas or a path's start, so the desorption barrier is taken as the binding's size. A reaction's values are those of the site where its path was followed, and its product may lie lower at another. A table of the fastest reaction's rates takes each method's own fastest at each temperature. But on a layer each reaction's way in from the gas was followed too, and gives the top where it's the harder step. A layer's loss counts from the intact layer, with any co-reactant apart. It's that of one of the better-held molecules, so a weaker one may go sooner, and the last ones later. A method that has no value for it is given r²SCAN+rVV10's in the fates. Those and the uptakes are a freshly dosed layer's, before any co-reactant. A star marks what is bound to the surface, and ·H a molecule or ligand that has taken up a hydrogen.", "rates": {"about": "Rates are by transition-state theory, from each named method's energies on r²SCAN+rVV10's structures, with a value for each temperature. The spread is the range of the methods' logarithms. rev-vdW-DF2 and optB88-vdW are close kin, so their agreement shows little. Gases are ideal, with their translation, rigid rotation, symmetry number and spin. Calculated vibrations are r²SCAN+rVV10's harmonic ones, of the whole molecule and of the surface's light atoms that it engages. A small imaginary one counts as real, and any under 50 cm⁻¹ is raised to that. Estimated vibrations come from a rule of ours, which turns a gas's rigid motions into soft vibrations and is fitted to calculated ones, so their prefactors are only typical ones. On 919 calculated states, most of them outside that fit, it misses the free energy's thermal part by 12% on average (about 13-fold in a rate at 280 °C), and by far more with bulky ligands, so it's shifted to match a like calculated state where there is one. For a bulky precursor that is bonded or reacting on an insulator's layer, that shift instead comes from fits of ours to how tightly its structure is held, made on about 4,000 calculated states. With each face left out in turn, they miss those states' thermal part by 5% on average (about threefold in a rate at 250 °C). They're less sure in the most crowded states, and at a top that is no saddle. On a conductor's layer the same fits are used, and are less sure, since they were made on insulators. They're corrected there by half of their mean miss on the clean face, for that precursor or else for others. Every site is taken to cover 0.2 nm², to match the calculated one, to ignore its neighbours and to trap each molecule that strikes it while it's empty. Desorption follows from that by detailed balance. “At once” marks a constant over kT/h, about 10¹³ s⁻¹, where this theory fails and no spread is given. A reaction's rate is how fast an unreacted site is converted for good, if that were its only reaction. A product can fall back until its by-product leaves, or until a further step uses it up, which is assumed to take a second. Only the time that a site spends unreacted is counted, so a rate can exceed that step's. A layer's group that leaves as a molecule counts as lost only once it's in the gas. An H atom that splits off an arriving molecule on a metal is assumed not to return. The rate includes the wait for a molecule, so it can't exceed the collisions, and methods that all reach that limit may still differ on the barrier. Tunnelling, other conformers and a weakly bound molecule's free gliding are left out, so the spread isn't the whole error. These are single steps on an ideal face, and not rates of growth.", "celsius": [150, 250, 350], "pressures_Pa": {"precursor": 10, "inhibitor": 100, "co-reactant": 100}}, "surfaces": {"W(110)": {"is": "bare W(110)", "work_function_eV": {"r²SCAN+rVV10": 4.99}}, "SiO₂": {"is": "amorphous SiO₂ with 4.1 OH per nm²", "note": "This is one patch of 1.5 nm² of one glass, whose sites differ from each other and from other patches'. It has strained small rings, and hollows about 5 Å deep.", "slab's_band_edges_from_the_vacuum_eV": {"r²SCAN+rVV10": {"highest_filled": -8.15, "lowest_empty": -1.93}, "HSE06-D3(BJ)": {"highest_filled": -9.09, "lowest_empty": -1.75}}}}, "precursor_on_the_clean_surfaces": {"W(110)": {"cell": "1.48 nm², 84 atoms before the gas, 3×3 k-points and 540 eV", "whole_molecule": {"held_by": "4 bonds between its Hf and the face's W and 3 bonds between its O and the face's W", "shortest_distances_Å": {"its Hf to the face's W": 2.79, "its O to the face's W": 2.07}, "its_most_stretched_bond": "Hf–O, by 13%", "bader_charge_of_the_bound_molecule_e": -0.53, "binding_energy_eV": {"r²SCAN+rVV10": -4.01, "rev-vdW-DF2": -3.39, "optB88-vdW": -3.57, "spread": "0.62 eV (15%)"}, "vibrations": "calculated", "desorption": {"log10_prefactor_per_second_at_250_C": 23.0, "log10_rate_constant_per_second": {"r²SCAN+rVV10": [-24.8, -15.6, -9.5], "rev-vdW-DF2": [-17.4, -9.7, -4.5], "optB88-vdW": [-19.6, -11.4, -5.9], "spread": [7.4, 5.9, 5.0]}}}, "fastest_reaction_by_r²SCAN+rVV10_at_250_C": {"equation": "Hf(OiPr)₄ → C₁₂H₂₇HfO₄* + H*, by C–H scission", "sort": "scission of one of its C–H bonds", "lengths_at_its_top_Å": {"C–H, parting": 1.47}, "bader_charge_of_the_gas's_atoms_at_its_end_e": -1.52, "reaction_energy_eV": {"r²SCAN+rVV10": -4.68, "rev-vdW-DF2": -3.93, "optB88-vdW": -4.0, "spread": "0.75 eV (16%)"}, "vibrations": "calculated and estimated", "log10_prefactor_per_second_at_250_C": 12.7}, "other_reactions": [{"equation": "Hf(OiPr)₄ → Hf(OiPr)₃* + OiPr*", "doubts": ["Some of these results are doubtful; see the notes after them."], "r²SCAN+rVV10": {"reaction_energy_eV": -3.89}, "notes_on_the_results": {"doubts": ["At 250 °C its product mostly falls back.", "A path with a saddle 0.23 eV lower was passed over, for its poorer product or its other stages.", "Its reaction energy is that of a lower form of the product, to which no way was calculated."]}}]}, "SiO₂": {"cell": "1.45 nm², 101 atoms before the gas, 1×1 k-points and 540 eV", "whole_molecule": {"held_by": "1 bond between its Hf and the face's O and 2 hydrogen bonds between its O and the face's H", "shortest_distances_Å": {"its Hf to the face's O": 2.4, "its O to the face's H": 1.46}, "its_most_stretched_bond": "Hf–O, by 5%", "bader_charge_of_the_bound_molecule_e": 0.12, "binding_energy_eV": {"r²SCAN+rVV10": -1.68, "rev-vdW-DF2": -1.48, "optB88-vdW": -1.9, "HSE06-D3(BJ)": -1.7, "ωB97M-V": -1.64, "spread": "0.42 eV (25%)"}, "vibrations": "calculated", "desorption": {"log10_prefactor_per_second_at_250_C": 21.3, "log10_rate_constant_per_second": {"r²SCAN+rVV10": [1.7, 5.5, 8.0], "rev-vdW-DF2": [4.1, 7.4, 9.6], "optB88-vdW": [-0.9, 3.3, 6.2], "HSE06-D3(BJ)": [1.5, 5.3, 7.8], "ωB97M-V": [2.2, 5.8, 8.3], "spread": [5.0, 4.1, 3.4]}}}, "fastest_reaction_by_r²SCAN+rVV10_at_250_C": {"equation": "O–H* + Hf(OiPr)₄ → O–Hf(OiPr)₃* + iPrOH", "doubts": ["Some of these results are doubtful; see the notes after them."], "sort": "exchange of its OiPr with the face's O–H", "lengths_at_its_top_Å": {"O–H, parting": 1.12, "H–O, forming": 1.31, "Hf–O, forming": 2.34}, "reaction_energy_with_the_by_product_in_the_gas_eV": {"r²SCAN+rVV10": -1.2, "rev-vdW-DF2": -1.12, "optB88-vdW": -1.41, "HSE06-D3(BJ)": -1.34, "ωB97M-V": -1.22, "spread": "0.29 eV (24%)"}, "desorption_barrier_of_the_by_product_eV": {"r²SCAN+rVV10": 0.94, "rev-vdW-DF2": 0.81, "optB88-vdW": 1.0, "HSE06-D3(BJ)": 0.83, "ωB97M-V": 0.94, "spread": "0.19 eV (20%)"}, "vibrations": "calculated", "log10_prefactor_per_second_at_250_C": 12.2, "notes_on_the_results": {"doubts": ["Another proposed path, which might be lower, came to nothing in DFT."]}}}}, "inhibitor_on_the_clean_surfaces": {"W(110)": {"cell": "1.13 nm², 64 atoms before the gas, 3×3 k-points and 510 eV", "whole_molecule": {"held_by": "1 bond between its N and the face's W", "shortest_distances_Å": {"its N to the face's W": 2.41}, "its_most_stretched_bond": "Si–N, by 6%", "bader_charge_of_the_bound_molecule_e": -0.08, "binding_energy_eV": {"r²SCAN+rVV10": -1.38, "rev-vdW-DF2": -1.11, "optB88-vdW": -1.14, "spread": "0.27 eV (20%)"}, "vibrations": "calculated", "desorption": {"log10_prefactor_per_second_at_250_C": 19.1, "log10_rate_constant_per_second": {"r²SCAN+rVV10": [3.1, 6.2, 8.3], "rev-vdW-DF2": [6.4, 8.8, 10.5], "optB88-vdW": [6.1, 8.6, 10.2], "spread": [3.3, 2.6, 2.2]}}}, "fastest_reaction_by_r²SCAN+rVV10_at_250_C": {"equation": "SiMe₃(NMe₂) → C₅H₁₄NSi* + H*, by C–H scission", "doubts": ["Some of these results are doubtful; see the notes after them."], "sort": "scission of one of its C–H bonds", "lengths_at_its_top_Å": {"C–H, parting": 1.39}, "bader_charge_of_the_gas's_atoms_at_its_end_e": -1.13, "reaction_energy_eV": {"r²SCAN+rVV10": -2.61, "rev-vdW-DF2": -2.16, "optB88-vdW": -2.03, "spread": "0.58 eV (22%)"}, "vibrations": "calculated", "log10_prefactor_per_second_at_250_C": 12.1, "notes_on_the_results": {"doubts": ["Its reaction energy is that of a lower form of the product, to which no way was calculated."]}}, "other_reactions": [{"equation": "SiMe₃(NMe₂) → SiMe₃* + NMe₂*", "doubts": ["Some of these results are doubtful; see the notes after them."], "r²SCAN+rVV10": {"reaction_energy_eV": -2.57}, "notes_on_the_results": {"doubts": ["No path was found.", "On its path the molecule comes near its periodic image, so the values include that contact."]}}]}, "SiO₂": {"cell": "1.45 nm², 101 atoms before the gas, 1×1 k-points and 540 eV", "whole_molecule": {"held_by": "1 hydrogen bond between its N and the face's H", "shortest_distances_Å": {"its N to the face's H": 1.61}, "its_most_stretched_bond": "Si–N, by 3%", "bader_charge_of_the_bound_molecule_e": 0.12, "binding_energy_eV": {"r²SCAN+rVV10": -1.08, "rev-vdW-DF2": -1.06, "optB88-vdW": -1.3, "HSE06-D3(BJ)": -1.18, "ωB97M-V": -1.06, "spread": "0.24 eV (22%)"}, "vibrations": "calculated", "desorption": {"log10_prefactor_per_second_at_250_C": 18.4, "log10_rate_constant_per_second": {"r²SCAN+rVV10": [6.5, 8.8, 10.3], "rev-vdW-DF2": [6.8, 9.0, 10.5], "optB88-vdW": [4.0, 6.7, 8.6], "HSE06-D3(BJ)": [5.4, 7.9, 9.6], "ωB97M-V": [6.9, 9.1, 10.6], "spread": [2.9, 2.4, 2.0]}}}, "fastest_reaction_by_r²SCAN+rVV10_at_250_C": {"equation": "O–H* + SiMe₃(NMe₂) → O–SiMe₃* + HNMe₂", "doubts": ["Some of these results are doubtful; see the notes after them."], "sort": "exchange of its NMe₂ with the face's O–H", "lengths_at_its_top_Å": {"O–H, parting": 2.16, "H–N, forming": 1.02, "Si–O, forming": 1.93}, "reaction_energy_with_the_by_product_in_the_gas_eV": {"r²SCAN+rVV10": -0.99, "rev-vdW-DF2": -0.92, "optB88-vdW": -1.02, "HSE06-D3(BJ)": -1.01, "ωB97M-V": -1.0, "spread": "0.10 eV (10%)"}, "desorption_barrier_of_the_by_product_eV": {"r²SCAN+rVV10": 0.51, "rev-vdW-DF2": 0.47, "optB88-vdW": 0.66, "HSE06-D3(BJ)": 0.54, "ωB97M-V": 0.54, "spread": "0.19 eV (37%)"}, "vibrations": "calculated", "log10_prefactor_per_second_at_250_C": 12.1, "notes_on_the_results": {"doubts": ["An approximate top stands in for its transition state, so its rate is rough.", "Its top is a saddle that a separate search of ours found, and wasn't converged again here."]}}}}, "inhibitor_layers": {"W(110)": {"form": "a layer of SiC₅H₁₄N from SiMe₃(NMe₂), held by C–W and N–W bonds (SiMe₃(NMe₂) → SiC₅H₁₄N* + ½ H₂)", "molecules_in_the_cell": 3, "molecules_per_nm2": 2.0, "height_Å": 5.4, "bonds_to_the_face": {"Si–W": {"for_each_molecule": 0.3, "mean_Å": 3.18}, "C–W": {"for_each_molecule": 2.3, "mean_Å": 2.36}, "N–W": {"for_each_molecule": 1.0, "mean_Å": 2.4}}, "share_of_the_face_hidden_from_above": 0.84, "widest_opening_from_above_Å": 1.4, "widest_opening_with_one_missing_Å": 7.0, "energy_of_adding_the_first_eV": {"r²SCAN+rVV10": -1.63, "rev-vdW-DF2": -1.39, "optB88-vdW": -1.34, "spread": "0.29 eV (18%)"}, "loss_by_heat": {"equation": "C₅H₁₄NSi* → CH₂* + C₄H₁₂NSi*", "doubts": ["Only the scission of one of each molecule's Si–C bonds was searched. Its other bonds may part far sooner.", "Some of these results are doubtful; see the notes after them."], "reaction_energy_eV": {"r²SCAN+rVV10": -0.3, "rev-vdW-DF2": -0.24, "optB88-vdW": -0.12, "spread": "0.18 eV (60%)"}, "vibrations": "calculated and estimated", "log10_rate_of_crossing_its_top_per_molecule_per_second": {"r²SCAN+rVV10": [10.7, 11.0, 11.3], "rev-vdW-DF2": [10.5, 10.9, 11.1], "optB88-vdW": [9.7, 10.2, 10.6], "spread": [1.0, 0.8, 0.7]}, "notes_on_the_results": {"doubts": ["By r²SCAN+rVV10 at 250 °C its product mostly falls back, so its rate of crossing is an upper limit on its decomposing by this path.", "In C₅H₁₄NSi* → CH₂* + C₄H₁₂NSi* nothing was followed to the gas. Its products lie where the path ended, which may be far above their lowest places. So the molecule may decompose nearly as fast as it crosses that top."]}}, "loss_by_H₂O": {"equation": "C₅H₁₄NSi* + H₂O → SiMe₃(NMe₂) + OH*", "doubts": ["Some of these results are doubtful; see the notes after them."], "reaction_energy_with_the_by_product_in_the_gas_eV": {"r²SCAN+rVV10": 0.43, "rev-vdW-DF2": 0.32, "optB88-vdW": 0.3, "spread": "0.13 eV (30%)"}, "the_same_with_the_product_settled_to_a_lower_form_which_the_rates_do_not_use_eV": {"r²SCAN+rVV10": 0.1, "rev-vdW-DF2": 0.02, "optB88-vdW": 0.02, "spread": "0.08 eV (80%)"}, "vibrations": "calculated", "log10_rate_per_molecule_per_second": {"r²SCAN+rVV10": [-1.4, -0.8, -0.4], "rev-vdW-DF2": [-1.6, -1.0, -0.5], "optB88-vdW": [-0.6, -0.1, 0.2], "spread": [1.0, 0.9, 0.7]}, "notes_on_the_results": {"doubts": ["The layer is crowded, in that its weakest molecule gains 0.3 eV less than a lone one in r²SCAN+rVV10. Any one molecule's loss can relieve that, so a fast loss may only thin the layer."]}}}, "SiO₂": {"form": "a layer of SiC₃H₉ from SiMe₃(NMe₂), held by Si–O bonds, in place of some of the face's H (SiMe₃(NMe₂) + H* → SiC₃H₉* + C₂H₇N)", "molecules_in_the_cell": 4, "molecules_per_nm2": 2.8, "height_Å": 3.1, "bonds_to_the_face": {"Si–O": {"for_each_molecule": 1.0, "mean_Å": 1.67}}, "share_of_the_face_hidden_from_above": 0.79, "widest_opening_from_above_Å": 3.2, "widest_opening_with_one_missing_Å": 5.1, "face's_protons_left_in_the_cell": {"O–H": 2}, "energy_of_adding_the_first_eV": {"r²SCAN+rVV10": -1.06, "rev-vdW-DF2": -0.97, "optB88-vdW": -1.11, "HSE06-D3(BJ)": -1.12, "ωB97M-V": -1.06, "spread": "0.15 eV (14%)"}, "loss_by_heat": {"equation": "C₃H₉OSi* + H* → C₃H₁₀OSi", "doubts": ["Some of these results are doubtful; see the notes after them."], "reaction_energy_with_the_by_product_in_the_gas_eV": {"r²SCAN+rVV10": 2.16, "rev-vdW-DF2": 1.95, "optB88-vdW": 2.21, "HSE06-D3(BJ)": 2.31, "ωB97M-V": 2.17, "spread": "0.36 eV (17%)"}, "vibrations": "calculated and estimated", "log10_rate_per_molecule_per_second": {"r²SCAN+rVV10": [-5.6, -1.4, 1.1], "rev-vdW-DF2": [-3.7, -0.4, 1.9], "optB88-vdW": [-6.0, -1.5, 1.2], "HSE06-D3(BJ)": [-7.2, -2.5, 0.2], "ωB97M-V": [-5.7, -1.7, 0.8], "spread": [3.5, 2.1, 1.7]}, "notes_on_the_results": {"doubts": ["Its top has no imaginary vibration among the atoms that were moved, so it's very flat, or needs more of the face to move.", "A path with a saddle 0.28 eV lower was passed over, for its poorer product or its other stages.", "The step C₃H₉OSi* + H* → C₃H₁₀OSi uses up a cell's 2 remaining acidic H, so by itself it can take at most 2 of its 4 molecules, and only thins the layer.", "The layer is crowded, in that its weakest molecule gains 0.4 eV less than a lone one in r²SCAN+rVV10. Any one molecule's loss can relieve that, so a fast loss may only thin the layer."]}}, "loss_by_H₂O": {"equation": "C₃H₉Si* + H₂O → C₃H₁₀OSi + H*", "doubts": ["Some of these results are doubtful; see the notes after them."], "reaction_energy_with_the_by_product_in_the_gas_eV": {"rev-vdW-DF2": 0.29, "optB88-vdW": 0.51, "HSE06-D3(BJ)": 0.46, "ωB97M-V": 0.45}, "vibrations": "calculated", "log10_rate_per_molecule_per_second": {"rev-vdW-DF2": [-12.5, -9.8], "HSE06-D3(BJ)": [-14.0, -11.0, -9.0], "ωB97M-V": [-13.4, -10.5, -8.6]}, "notes_on_the_results": {"doubts": ["The layer is crowded, in that its weakest molecule gains 0.4 eV less than a lone one in r²SCAN+rVV10. Any one molecule's loss can relieve that, so a fast loss may only thin the layer."]}}}}, "precursor_on_a_full_layer": {"W(110)": {"note": "These take the layer as given, though r²SCAN+rVV10 doesn't show it to stay at 150 or 250 or 350 °C.", "cell": "1.48 nm², with 147 atoms in the slab and its layer, 2×2 k-points and a cutoff of 540 eV", "whole_molecule": {"held_by": "no bond or hydrogen bond, going by distances", "shortest_distances_Å": {"its Hf to an inhibitor's H": 3.41}, "height_of_its_Hf_above_the_undisturbed_layer's_highest_heavy_atom_Å": 2.4, "bader_charge_of_the_bound_molecule_e": -0.02, "binding_energy_eV": {"r²SCAN+rVV10": -0.84, "rev-vdW-DF2": -0.73, "optB88-vdW": -1.09, "spread": "0.36 eV (43%)"}, "vibrations": "estimated", "desorption": {"log10_prefactor_per_second_at_250_C": 19.9, "log10_rate_constant_per_second": {"r²SCAN+rVV10": [11.2, 12.9, "at once"], "rev-vdW-DF2": [12.6, "at once", "at once"], "optB88-vdW": [8.2, 10.5, 11.9], "spread": [4.4, null, null]}}}, "fastest_reaction_by_r²SCAN+rVV10_at_250_C": {"equation": "Hf(OiPr)₄ → C₁₂H₂₇HfO₄* + H*, by C–H scission", "doubts": ["Some of these results are doubtful; see the notes after them."], "sort": "scission of one of its C–H bonds", "lengths_at_its_top_Å": {"C–H, parting": 1.47}, "reaction_energy_eV": {"r²SCAN+rVV10": -0.39, "rev-vdW-DF2": -0.03, "optB88-vdW": -0.35, "spread": "0.36 eV (92%)"}, "vibrations": "estimated", "log10_prefactor_per_second_at_250_C": 10.9, "notes_on_the_results": {"doubts": ["By r²SCAN+rVV10 at 250 °C its H could return within a second, so its rate holds only if that H is carried off.", "Its saddle wasn't followed down to the reactants and the products.", "The search moved inhibitors by up to 2.2 Å across the face, and the energies include that. No barrier to those moves was calculated, so the layer may block more than this shows."]}}, "other_reactions": [{"equation": "Hf(OiPr)₄ → Hf(OiPr)₃* + OiPr*", "doubts": ["Some of these results are doubtful; see the notes after them."], "r²SCAN+rVV10": {"reaction_energy_eV": 1.12}, "notes_on_the_results": {"doubts": ["At 250 °C its product mostly falls back.", "Its product has a HfC₉H₂₁O₃ with no bond to the face or the layer. Whether that would stay wasn't calculated.", "The search moved inhibitors by up to 2.5 Å across the face, and the energies include that. No barrier to those moves was calculated, so the layer may block more than this shows."]}}, {"equation": "[C₅H₁₄NSi]* + Hf(OiPr)₄ → OiPr* + [C₅H₁₄NSi]Hf(OiPr)₃*, where the inhibitor's group is in square brackets", "r²SCAN+rVV10": {"reaction_energy_eV": 0.23}}]}, "SiO₂": {"note": "These take the layer as given, though r²SCAN+rVV10 doesn't show it to stay at 350 °C.", "cell": "1.45 nm², with 149 atoms in the slab and its layer, 1×1 k-points and a cutoff of 540 eV", "whole_molecule": {"held_by": "no bond or hydrogen bond, going by distances", "shortest_distances_Å": {"its Hf to an inhibitor's H": 3.04}, "height_of_its_Hf_above_the_undisturbed_layer's_highest_heavy_atom_Å": 2.6, "bader_charge_of_the_bound_molecule_e": 0.0, "binding_energy_eV": {"r²SCAN+rVV10": -0.83, "rev-vdW-DF2": -0.77, "optB88-vdW": -1.18, "HSE06-D3(BJ)": -0.91, "ωB97M-V": -0.94, "spread": "0.41 eV (49%)"}, "vibrations": "estimated", "desorption": {"log10_prefactor_per_second_at_250_C": 19.9, "log10_rate_constant_per_second": {"r²SCAN+rVV10": [11.3, 13.0, "at once"], "rev-vdW-DF2": [12.1, "at once", "at once"], "optB88-vdW": [7.1, 9.6, 11.2], "HSE06-D3(BJ)": [10.3, 12.2, "at once"], "ωB97M-V": [10.0, 11.9, "at once"], "spread": [5.0, null, null]}}}, "fastest_reaction_by_r²SCAN+rVV10_at_250_C": {"equation": "O–H* + Hf(OiPr)₄ → O–Hf(OiPr)₃* + iPrOH", "sort": "exchange of its OiPr with the face's O–H", "lengths_at_its_top_Å": {"O–H, parting": 1.2, "H–O, forming": 1.18, "Hf–O, forming": 2.58}, "reaction_energy_with_the_by_product_in_the_gas_eV": {"rev-vdW-DF2": 0.64, "optB88-vdW": 0.18, "HSE06-D3(BJ)": 0.44, "ωB97M-V": 0.14}, "vibrations": "calculated and estimated", "log10_prefactor_per_second_at_250_C": 9.6}, "other_reactions": [{"equation": "O–[C₃H₉Si]* + Hf(OiPr)₄ → O–Hf(OiPr)₃* + [C₃H₉Si]OiPr, where the inhibitor's group is in square brackets", "doubts": ["Some of these results are doubtful; see the notes after them."], "r²SCAN+rVV10": {"reaction_energy_with_the_by_product_in_the_gas_eV": -0.27}, "notes_on_the_results": {"doubts": ["Its saddle wasn't followed down to the reactants and the products."]}}]}}, "precursor_on_a_layer_with_one_molecule_missing": {"W(110)": "Its search failed, or found no lasting reaction though the full layer's did, so no value is given.", "SiO₂": {"note": "These take the layer as given, though r²SCAN+rVV10 doesn't show it to stay at 350 °C.", "cell": "1.45 nm², with 137 atoms in the slab and its layer, 1×1 k-points and a cutoff of 540 eV", "doubts": ["Some of these results are doubtful; see the notes after them."], "whole_molecule": {"held_by": "no bond or hydrogen bond, going by distances", "shortest_distances_Å": {"its Hf to an inhibitor's H": 2.9}, "height_of_its_Hf_above_the_undisturbed_layer's_highest_heavy_atom_Å": 2.2, "bader_charge_of_the_bound_molecule_e": 0.01, "binding_energy_eV": {"r²SCAN+rVV10": -0.89, "rev-vdW-DF2": -0.8, "optB88-vdW": -1.28, "HSE06-D3(BJ)": -0.96, "ωB97M-V": -1.01, "spread": "0.48 eV (54%)"}, "vibrations": "estimated", "desorption": {"log10_prefactor_per_second_at_250_C": 19.9, "log10_rate_constant_per_second": {"r²SCAN+rVV10": [10.6, 12.4, "at once"], "rev-vdW-DF2": [11.6, "at once", "at once"], "optB88-vdW": [5.9, 8.6, 10.4], "HSE06-D3(BJ)": [9.8, 11.7, 13.0], "ωB97M-V": [9.1, 11.2, 12.6], "spread": [5.7, null, null]}}}, "notes_on_the_results": {"doubts": ["The bound precursor comes within 2.9 Å of its periodic image, so its energy includes that contact."]}}}, "comparison": {"about": "These are calculated steps on ideal slabs, and no forecast of whether or where a film grows, even where the methods agree. A rule that we built on such steps called 22 of 50 published cases of selective deposition rightly (44%), where always saying “no selectivity” gets 25. What follows comes from the same states as the rates above. The precursor's uptake is how often an empty site gains it for at least a second. Where the bound molecule stays that long, every collision is assumed to count, less any that a calculated saddle before that state turns back. Otherwise it's the collisions times the chance of its likeliest reaction that leaves its central atom there. It has a range where a product can fall back or carry that atom off, or where the whole molecule, if it ignored its neighbours, would fill most sites but leaves within a second, as the further step that uses that state up takes a second or no time. Where r²SCAN+rVV10 has a by-product leave within that second, its calculated exit is the further step, and gives no range. By our own criterion the inhibitor stays where a lone molecule takes the layer's form within 100 s at 100 Pa, and then can't return to the gas within a second. A form that loses an H to a metal, or an acidic one to a bare metallic nitride's N or a metal's adsorbed O (whose hop to the metal is assumed), stays instead unless it's over 0.2 eV uphill in free energy, with that H adsorbed or gone as H₂ at 0.1 Pa, and always where we lack the H's energy. The layer is then taken to be complete, unless heat removes one of its molecules, or takes one over the top of a scission on a metal (other than a β hydrogen's), within a second, which may only thin it, and the precursor then has no rate. Nor has it where a form that wouldn't last crosses such a top, or loses one of two fragments other than H, sooner than it returns to the gas. Otherwise, where no form stays the surface is taken to be clean, though a few molecules may still break there, and where only another form does, whose layer wasn't calculated, the precursor has no rate. A layer is full by our own cut-off on what a further molecule gains, and a missing molecule's site is as it was before the inhibitor came. Further bonds, cross-links and reactions of a molecule's leftover ligands are left out, and only a few sorts of loss were searched. A form that has given off a by-product is assumed not to return, though on a hydroxylated oxide it might, by taking a neighbouring OH's proton.", "the_inhibitor's_fate": {"W(110)": {"note": "These leave out a possible way of decomposing, which wasn't searched.", "r²SCAN+rVV10": ["thins or decomposes", "thins or decomposes", "thins or decomposes"], "rev-vdW-DF2": ["thins or decomposes", "thins or decomposes", "thins or decomposes"], "optB88-vdW": ["thins or decomposes", "thins or decomposes", "thins or decomposes"]}, "SiO₂": {"r²SCAN+rVV10": ["stays", "stays", "is thinned by heat"], "rev-vdW-DF2": ["stays", "stays", "is thinned by heat"], "optB88-vdW": ["stays", "stays", "is thinned by heat"], "HSE06-D3(BJ)": ["stays", "stays", "is thinned by heat"], "ωB97M-V": ["stays", "stays", "is thinned by heat"]}}, "log10_of_the_precursor's_uptake_on_W(110)_over_that_on_SiO₂": {"without the inhibitor": {"r²SCAN+rVV10": [0.0, 0.0, 0.0], "rev-vdW-DF2": [0.0, 0.0, 0.2], "optB88-vdW": [0.0, 0.0, 0.0], "spread": [0.0, 0.0, 0.2]}}, "at_250_C": {"the inhibitor": "By r²SCAN+rVV10, on W(110) the inhibitor thins or decomposes, and on SiO₂ it stays. On W(110) heat breaks up a better-held molecule of the layer in very roughly 10^-11 s (C₅H₁₄NSi* → CH₂* + C₄H₁₂NSi*, -0.3 eV), though its fragments may rejoin. What that leaves can differ from the calculated gap. On W(110) H₂O removes a better-held molecule of the layer in about 10^1 s (C₅H₁₄NSi* + H₂O → SiMe₃(NMe₂) + OH*, +0.4 eV), which may only thin it, as it's crowded. What that leaves can differ from the calculated gap. On SiO₂ the inhibitor's own barrier is rough, as its top is no saddle. On SiO₂ heat removes a better-held molecule of the layer in very roughly 10^1 s (C₃H₉OSi* + H* → C₃H₁₀OSi, +2.2 eV), but that uses up the acidic H, and so only thins it. What that leaves can differ from the calculated gap. On SiO₂ one more molecule would still lower the free energy, by about 0.5 eV. On SiO₂ our full layer is denser than most measured trimethylsilyl layers on silica, so a real one may block far less.", "without the inhibitor": "By r²SCAN+rVV10, on W(110) the precursor binds by 4.0 eV and stays, and is assumed to be taken up at every collision, which is an upper limit, as any barrier on its way in is left out. On SiO₂ the precursor is taken up by reacting (O–H* + Hf(OiPr)₄ → O–Hf(OiPr)₃* + iPrOH), at about 10^4 s⁻¹. Its calculated uptake is within tenfold on the two by all 3 methods. It's over 1 s⁻¹ on both by all 3 methods."}}, "run_times": {"about": "Measured hours of all the calculations that this pair draws on, most of which other records share. A card is a GPU.", "programs": ["dft", "dft", "PET-MAD-S 1.6.0", "dft-python", "simple-dftd3 1.7"], "r²SCAN+rVV10": {"core_hours": 2716.34}, "rev-vdW-DF2": {"core_hours": 153.3}, "optB88-vdW": {"core_hours": 150.0}, "HSE06-D3(BJ)": {"core_hours": 46.6, "card_hours": 0.16}, "ωB97M-V": {"core_hours": 156.06, "card_hours": 0.31}, "searches, and other runs": {"core_hours": 669.72, "card_hours": 0.26}}}